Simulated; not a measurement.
{"formula": "MgHgSe2", "space_group": "Pmn2_1", "property": "lattice thermal conductivity", "of": {"temperature_K": 600}, "method": {"name": "the phonons' Boltzmann equation with three-phonon, four-phonon and isotope scattering, and wave-like tunnelling between branches, on forces from r²SCAN+rVV10", "program": "The DFT code, phono3py 4.13 and FourPhonon 1.3, with our own scripts for the force constants", "known_error": "In our tests near 300 K, some in PBEsol, crystals that were too anharmonic for this method or had imaginary modes came out at 0.3 to 4 times the measured value."}, "notes": ["Mg and Hg are ordered here on sites with like surroundings, over which a real sample may mix them at random. The conductivity is the ordered model's. Scattering by disorder is left out, so the disordered alloy's may be several times lower, above all where it mixes unlike masses.", "An element's sites are numbered in the order in which the structure lists them.", "Wavevectors q are in the reciprocal axes of the conventional cell.", "The values leave out spin–orbit coupling.", "The remaining notes are on the crystal's structure and ground state.", "Without spin–orbit coupling, a narrow gap in r²SCAN+rVV10 of a compound of Sb, Te, Hg or Tl can be too wide as well as too narrow."], "caution": "Some of these results are doubtful; see the notes after them.", "values": {"conductivity_W_per_m_K": null}, "structure": {"cell": {"a": 4.292, "b": 7.333, "c": 6.979}, "sites": [["Mg", "2a", 0, 0.0803, 0], ["Hg", "2a", 0, 0.4085, 0.4966], ["Se", "2a", 0, 0.0663, 0.3677], ["Se", "2a", 0, 0.4105, 0.8789]], "relaxed_in": "r²SCAN+rVV10", "starting_structure": "a calculated one from the Alexandria database"}, "ground_state": {"method": "r²SCAN+rVV10", "program": "dft", "energy_above_hull_meV_per_atom": 35, "magnetic_order": "none"}, "notes_on_the_results": {"notes": ["The conductivity isn't settled, since in displacements as large as thermal motion's at 600 K the cubic forces are 37.3% of the harmonic ones, and we trust force constants of the lattice at rest only up to 30%. The fitted force constants give no imaginary phonon.", "Its phonons' widths are on average 15.4% of their frequencies, counting none as over 100%, where we trust this perturbation theory only up to 8%. Without four-phonon scattering, whose calculated rates are unsure once they are so high, the mean width would be 7.1%. The solution itself came to 0.54 W/(m K), as a mean over directions. That and the figures below may be far off, and count as no values. In our tests, crystals that were too anharmonic mostly came out at 0.4 to 0.9 times their measured conductivities, but CuI at 4 times. The force constants were fitted to the forces in 178 randomly displaced supercells, with Born charges found by perturbation theory with r²SCAN.", "By direction, the solution came to 0.71 W/(m K) along a, 0.32 along b and 0.61 along c.", "The heat capacity is 1.49 MJ/(m³ K). In displacements as large as classical thermal motion's, the cubic forces are 37% of the harmonic ones. The strongest bonds set that figure, which says little of a loosely held atom. Over all the modes, most of which carry little heat, the phonons' widths are on average 15.4% of their frequencies, and would be 7.1% without four-phonon scattering. Four-phonon collisions make 49% of the scattering of those that carry the heat.", "Half of the heat is carried by phonons below 68 cm⁻¹, and nine tenths below 96, in a spectrum that reaches 308 and whose widest gap runs from 180 to 263. Half is carried by free paths of over 3.1 nm, in modes that hold 2.9% of the heat capacity. Half is carried by phonons that are faster than 1.6 km/s, and half by those that live longer than 1.6 ps. These medians follow whichever modes still carry the heat, so more scattering can raise them. Those figures are of the mean over directions. In the worst one, half of the heat is carried by modes that hold 0.39% of the heat capacity, and the carriers' velocities have a median component that way of 0.89 km/s, and their lifetimes a median of 2.5 ps. In the best, those are 1.9%, 1.5 km/s and 1.6 ps.", "By frequency, in steps of 20 cm⁻¹ from zero, the shares of the heat are 24, 9, 10, 27, 23 and 4%, with 3% above 120. By branch, counted from the lowest at each wavevector, the first 6 carry 13, 11, 2, 4, 5 and 3%, and the other 18 together 62%.", "These are the 8 modes with the largest shares of the heat on this mesh of 1,377 wavevectors, each with its number of equivalent wavevectors, its frequency, speed and lifetime, and their joint share: branch 1 at q = (0, 0, 1/9), ×2, 7 cm⁻¹, 1.3 km/s, 120 ps, 3.0%; branch 1 at q = (1/17, 0, 0), ×2, 7 cm⁻¹, 1.5 km/s, 73 ps, 1.9%; branch 1 at q = (1/17, 0, 1/9), ×4, 10 cm⁻¹, 1.4 km/s, 38 ps, 1.6%; branch 2 at q = (1/17, 0, 0), ×2, 7 cm⁻¹, 1.5 km/s, 61 ps, 1.6%; branch 1 at q = (0, 1/9, 0), ×2, 8 cm⁻¹, 1.4 km/s, 64 ps, 1.6%; branch 2 at q = (1/17, 1/9, 0), ×4, 11 cm⁻¹, 1.5 km/s, 26 ps, 1.3%; branch 2 at q = (0, 1/9, 0), ×2, 10 cm⁻¹, 1.7 km/s, 32 ps, 1.3%; branch 2 at q = (0, 1/9, 1/9), ×4, 13 cm⁻¹, 1.7 km/s, 18 ps, 1.2%. The modes nearest Γ also stand for the longer waves that the mesh misses, so their shares, and those of the lowest frequencies, depend on the mesh. The four-phonon rates are sampled at random, so the lifetime and share of a mode that is scattered mostly that way can be far off.", "It would be 104% higher without four-phonon scattering, 1% higher with one isotope of each element, and the same by relaxation times, which treat every collision as resisting the flow. The rise without four-phonon scattering is more than those collisions' share suggests, partly since it rests on modes with little other scattering, which are sampled coarsely. Tunnelling between modes gives 28% of it, or 0.15 W/(m K), which is left out of the shares of the heat above. Our own correction for the longest sound waves, which phono3py's mesh samples poorly, gives 6% of the conductivity. In grains of 100 nm, whose walls scatter every phonon, it is 0.50 W/(m K), or 93% as much. That includes 0.15 W/(m K) of tunnelling, which was calculated again with the walls' scattering added to the modes' widths. Of the heat in those grains, tunnelling aside, half is carried below 72 cm⁻¹ and nine tenths below 98, and the lowest three branches carry 19%. With tunnelling, the conductivity within such a grain is 0.66 W/(m K) along a, 0.29 along b and 0.55 along c. Tunnelling isn't calculated again for the mean values without four-phonon scattering and with one isotope of each element, but is held at 0.15 W/(m K).", "By the fitted force constants, the lowest optical mode at Γ is 17 cm⁻¹, moving the atoms mostly along a, with 84% of its kinetic energy on Hg and 16% on Se (16% on Se2); and the lowest mode of the waves that double the cell, at q = (1/2, 1/2, 1/2), is 16 cm⁻¹, with 85% of its kinetic energy on Hg and 15% on Se (15% on Se2). Under 40 cm⁻¹ the fit can be off by tens of cm⁻¹, and can hide a weak instability. A mode can be low because its atoms are heavy, so these shares needn't show which atom is held most loosely.", "At 600 K its phonons are strongly damped. Heat then also shifts their frequencies, which is left out, and can change the value by a third or more.", "A separate calculation of its harmonic spectrum, by frozen waves, found no imaginary mode at its own wavevectors."]}, "run_times": {"this_property": ["Drawing of randomly displaced supercells: 1 s on 4 vCPUs (AMD EPYC).", "r²SCAN+rVV10 single point, 162 runs: from 6 s (24 atoms, 12 k-points) to 30 s (40 atoms, 18 k-points) on 16 vCPUs (AMD EPYC), summing to 34 min.", "r²SCAN+rVV10 single point, 20 runs (24 atoms): from 16 s to 24 s (both of those: 2×2×2 k-mesh) on 4 vCPUs (AMD EPYC), summing to 6.7 min.", "r²SCAN DFPT permittivity and Born charges with their ground state (8 atoms, 108 k-points, 256-point k-mesh for the density and further k-points of its own for the field's response): 64 s on 16 vCPUs (AMD EPYC).", "phono3py and FourPhonon, phonon Boltzmann transport with three-phonon scattering and randomly sampled four-phonon processes, after a fit of force constants to given forces (8 atoms, 1,377 three-phonon q-points): 4.0 min on 16 vCPUs (Intel Xeon).", "Together these used 11 vCPU-hours."]}}